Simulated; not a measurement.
{"formula": "ScGeSbO6", "space_group": "P4_2nm", "property": "relaxed structure and formation energy", "method": {"name": "r²SCAN", "program": "dft", "known_error": "On oxides and halides in our tests, it missed measured formation enthalpies by 0.07 eV per atom and volumes by 1% on average. Its competing phases and elements may have used any of our builds. Put on one zero, their energies agreed within 0.13 meV per atom in nine of ten, but about one magnetic run in fifty ended in another state."}, "notes": ["A learned potential took the relaxation's first steps, and DFT finished it. No distortion of lower symmetry was looked for, except any that an order of spins or orbitals brings, so the crystal may be unstable against one.", "The values with spin–orbit coupling rest on a further run, with no atom moved. All the others leave it out.", "The hull is built from a list of measured and predicted phases of these elements, in the same method. Most of those were relaxed by a learned potential and then loosely by DFT, which in a few left the potential's cell as it was.", "In our tests the cohesive energies of 22 transition metals missed by 0.4 eV per atom on average, and a compound carries its elements' errors in proportion.", "A label such as O1 counts that element's sites, in the structure's order.", "The gap in r²SCAN is typically 20 to 30% too narrow, by our tests."], "structure": {"cell": {"a": 4.631, "c": 9.16}, "sites": [["Sc", "2a", 0, 0, 0], ["Ge", "2a", 0, 0, 0.332], ["Sb", "2a", 0, 0, 0.6668], ["O", "4c", 0.184, 0.184, 0.4934], ["O", "4c", 0.1955, 0.1955, 0.1784], ["O", "4c", 0.2069, 0.2069, 0.8257]], "relaxed_in": "r²SCAN", "before_relaxation": {"source": "a calculated one from the Alexandria database", "space_group": "P4_2nm", "cell": {"a": 4.691, "c": 9.275}, "sites": [["Sc", "2a", 0, 0, 0], ["Ge", "2a", 0, 0, 0.3322], ["Sb", "2a", 0, 0, 0.6667], ["O", "4c", 0.1844, 0.1844, 0.4936], ["O", "4c", 0.1945, 0.1945, 0.1774], ["O", "4c", 0.2055, 0.2055, 0.8266]]}}, "values": {"formation_energy_eV_per_atom": -2.274, "energy_above_hull_meV_per_atom": 48, "cohesive_energy_eV_per_atom": 5.33, "band_gap_eV": 2.68, "gap_is_direct": true, "least_direct_gap_eV": 2.68, "density_g_per_cm3": 5.67, "volume_Å3_per_atom": 10.91, "magnetic_order": "none", "formation_energy_with_spin_orbit_eV_per_atom": -2.269, "band_gap_with_spin_orbit_eV": 2.69, "least_direct_gap_with_spin_orbit_eV": 2.69, "dimensions_of_bonding": 3, "is_polar": true, "nearest_neighbours_Å": {"Ge–O": 1.9, "Sb–O": 1.99, "Sc–O": 2.07}, "neighbours": {"Sc": "6 O (2 at 2.07, 2 at 2.08 and 2 at 2.09 Å) [ScO₆ octahedron, angles 76 to 102°]", "Ge": "6 O (2 at 1.90, 2 at 1.91 and 2 at 1.92 Å) [GeO₆ octahedron, angles 78 to 99°]", "Sb": "6 O (4 at 1.99 and 2 at 2.00 Å) [SbO₆ octahedron, angles 74 to 100°]", "O1": "1 Ge at 1.91 Å, 1 Sb at 1.99 Å and 1 Sc at 2.07 Å", "O2": "1 Ge at 1.90 Å, 1 Sb at 2.00 Å and 1 Sc at 2.08 Å", "O3": "1 Ge at 1.92 Å, 1 Sb at 1.99 Å and 1 Sc at 2.09 Å"}, "shortest_distances_of_other_pairs_Å": {"Sc–Ge": 3.04, "Sc–Sb": 3.05, "Ge–Sb": 3.07}, "lowest_mixture_of_other_formulas": [{"formula": "ScSbO4", "space_group": "P2_1/c", "share_of_atoms": 0.667, "formation_energy_eV_per_atom": -2.556, "structure_is_from": "OQMD"}, {"formula": "GeO2", "space_group": "P4_2/mnm", "share_of_atoms": 0.333, "formation_energy_eV_per_atom": -1.818, "structure_is_from": "the Materials Project"}], "energy_above_that_mixture_meV_per_atom": 36}, "notes_on_the_results": {"notes": ["Through its 6 O, Sc shares edges with 1 Ge and 1 Sb, and corners with 4 Ge and 4 Sb. Through its 6 O, Ge shares edges with 1 Sc and 1 Sb, and corners with 4 Sc and 4 Sb. Through its 6 O, Sb shares edges with 1 Sc and 1 Ge, and corners with 4 Sc and 4 Ge.", "The formation energy is relative to hcp Sc (ferromagnetic in r²SCAN, unlike the real metal; the moments lower that metal by about 40 meV per Sc atom), diamond Ge, rhombohedral Sb and O₂ molecules.", "The crystal lies 48 meV per atom above another structure of this formula, one from our own calculations in space group P321. That structure has a formation energy of −2.322 eV per atom and 10.9 Å³ per atom, and is listed with 27 atoms in its primitive cell. On its own mesh of k-points, that structure's gap is 3.8 eV in r²SCAN.", "No moments survive from a start with parallel spins.", "The band gap is direct, at Γ."]}, "run_times": {"relaxation_and_ground_state": ["The learned potential PET-MAD, first guess at the structure, which DFT may not use (18 atoms): 15 s on 4 vCPUs (Intel Xeon).", "r²SCAN single point, 3 runs (18 atoms): from 11 s (36 k-points) to 19 s (75 k-points, spin-polarised) on 4 vCPUs (AMD EPYC), summing to 45 s.", "r²SCAN relaxation (18 atoms, 75 k-points, 5 steps): 15 s on 4 vCPUs (AMD EPYC).", "r²SCAN single point with band energies (18 atoms, 75 k-points, bands at 58 k-points): 11 s on 16 vCPUs (AMD EPYC).", "r²SCAN single point with band energies (18 atoms, 75 k-points, bands at 3 k-points): 13 s on 4 vCPUs (AMD EPYC).", "r²SCAN+SOC single point with band energies (18 atoms, 36 k-points, bands at 9 k-points): 14 s on 16 vCPUs (AMD EPYC).", "Together these used 13 vCPU-minutes."]}}